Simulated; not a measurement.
{"formula": "Cs3(SeO4)2", "space_group": "C2", "property": "relaxed structure and formation energy", "method": {"name": "r²SCAN", "program": "dft", "known_error": "On oxides and halides in our tests, it missed measured formation enthalpies by 0.07 eV per atom and volumes by 1% on average. Its competing phases and elements may have used any of our builds. Put on one zero, their energies agreed within 0.13 meV per atom in nine of ten, but about one magnetic run in fifty ended in another state."}, "notes": ["The hull is built from a list of measured and predicted phases of these elements, in the same method. Most of those were relaxed by a learned potential and then loosely by DFT, which in a few left the potential's cell as it was.", "A label such as Cs1 counts that element's sites, in the structure's order.", "The formation energy is relative to bcc Cs, trigonal Se and O₂ molecules.", "Where the moments lie on non-metals, the gap in r²SCAN can be far narrower than a hybrid functional's.", "r²SCAN can choose the wrong magnetic order, or give one to a crystal that really has none."], "caution": "Some of these results are doubtful; see the notes after them.", "structure": {"cell": {"a": 11.212, "b": 6.464, "c": 8.25, "beta": 114.78}, "sites": [["Cs", "2a", 0, 0, 0], ["Cs", "4c", 0.2188, 0.9872, 0.6299], ["Se", "4c", 0.0986, 0.4901, 0.7576], ["O", "4c", 0.0102, 0.7013, 0.7105], ["O", "4c", -0.0022, 0.2886, 0.3584], ["O", "4c", 0.146, 0.4173, 0.9654], ["O", "4c", 0.2224, 0.5076, 0.7023]], "relaxed_in": "r²SCAN", "before_relaxation": {"source": "a calculated one from the Materials Project", "space_group": "C2", "cell": {"a": 11.177, "b": 6.482, "c": 8.914, "beta": 116.61}, "sites": [["Cs", "2a", 0, 0, 0], ["Cs", "4c", 0.2063, 0.9961, 0.6186], ["Se", "4c", 0.0936, 0.4883, 0.7667], ["O", "4c", 0.0033, 0.706, 0.7187], ["O", "4c", 0.008, 0.2818, 0.3084], ["O", "4c", 0.1739, 0.4528, 0.9765], ["O", "4c", 0.2064, 0.4947, 0.6919]]}}, "values": {"formation_energy_eV_per_atom": -1.284, "energy_above_hull_meV_per_atom": 72, "cohesive_energy_eV_per_atom": 3.58, "band_gap_eV": 1.14, "gap_is_direct": false, "least_direct_gap_eV": 1.16, "density_g_per_cm3": 4.19, "volume_Å3_per_atom": 20.88, "magnetic_order": "ferromagnetic", "kind_of_order_is_decided_in_this_method": false, "net_moment_μB_per_formula_unit": 1.0, "dimensions_of_bonding": 3, "is_polar": true, "nearest_neighbours_Å": {"Se–O": 1.64, "Cs–O": 3.05}, "neighbours": {"Cs1": "8 O at 3.05 to 3.50 Å [2 more O at 3.89 Å]", "Cs2": "10 O at 3.07 to 3.44 Å", "Se": "4 O (3 at 1.64 and 1 at 1.71 Å) [SeO₄ tetrahedron, angles 103 to 113°]", "O1, O2 and O4": "1 Se at 1.64 to 1.71 Å and 4 Cs at 3.05 to 3.50 Å", "O3": "1 Se at 1.64 Å and 2 Cs at 3.07 and 3.23 Å"}, "shortest_distances_of_other_pairs_Å": {"Cs–Se": 3.8}, "lowest_mixture_of_other_formulas": [{"formula": "Cs2SeO4", "space_group": "Pnma", "share_of_atoms": 0.538, "formation_energy_eV_per_atom": -1.561, "structure_is_from": "the Materials Project"}, {"formula": "Cs2Se2O7", "space_group": "C2/c", "share_of_atoms": 0.423, "formation_energy_eV_per_atom": -1.216, "structure_is_by_analogy": true}, {"formula": "O2", "space_group": "C2/m", "share_of_atoms": 0.038, "formation_energy_eV_per_atom": -0.028, "structure_is_from": "the Materials Project"}], "energy_above_that_mixture_meV_per_atom": 72}, "notes_on_the_results": {"notes": ["DFT reaches this structure both by itself and after a learned potential has taken the relaxation's first steps. No distortion of lower symmetry was looked for, except any that an order of spins or orbitals brings, so the crystal may be unstable against one.", "The lowest orders that were compared lie within 1 meV per magnetic atom of each other, so in this method the crystal would order only below about 10 K, if at all, unless other pairs of spins couple more strongly.", "The crystal's relaxation moved far from the starting structure.", "Another structure of this formula, one from the Materials Project in space group C2/m, lies 7 meV per atom below the crystal. That structure has a formation energy of −1.291 eV per atom and 20.7 Å³ per atom, and is listed with 13 atoms in its primitive cell. On its own mesh of k-points, that structure's gap is 1.3 eV in r²SCAN (a full calculation may find another magnetic order, and a gap that differs by about 1 eV).", "The magnetic order is undecided, since the lowest states are too close to rank with confidence.", "The band gap is indirect, from the zone-boundary point k = (0, 0, 0.5) to the zone-boundary point k = (1, 0, −0.5). Both edges of the gap belong to the minority spin. The least direct gap within one spin lies at the zone-boundary point k = (0, 0, 0.5). Here k is in the reciprocal axes of the conventional cell."]}, "run_times": {"relaxation_and_ground_state": ["The learned potential PET-MAD, first guess at the structure, which DFT may not use (13 atoms): 12 s on 4 vCPUs (AMD EPYC).", "r²SCAN single point, 6 runs (13 atoms): from 4 s (36 k-points, light settings) to 11 s (36 k-points, spin-polarised) on 4 vCPUs (AMD EPYC), summing to 50 s.", "r²SCAN single point, 17 runs (spin-polarised): from 9 s (26 atoms, 24 k-points, light settings) to 83 s (26 atoms, 90 k-points) on 16 vCPUs, summing to 6.7 min.", "r²SCAN relaxation, 6 runs (spin-polarised): from 11 s (13 atoms, 3×3×3 k-mesh, 2 steps) to 2.4 min (26 atoms, 72 k-points, 10 steps) on 16 vCPUs, summing to 7.0 min.", "r²SCAN single point (13 atoms, 36 k-points, spin-polarised, light settings): 25 s on 4 vCPUs (AMD EPYC).", "r²SCAN single point with band energies, 2 runs (13 atoms, 180 k-points, spin-polarised): 19 s (bands at 37 k-points) and 47 s (bands at 88 k-points) on 16 vCPUs (Intel Xeon).", "Together these used 4.0 vCPU-hours."]}}